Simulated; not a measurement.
{"formula": "Ag4SeS", "space_group": "I4_1md", "property": "lattice thermal conductivity", "of": {"temperature_K": 300}, "method": {"name": "harmonic phonons by finite displacements in r²SCAN+rVV10", "program": "Our DFT code for the forces and phonopy 4.13 for the interpolation, with our own scripts for the force constants and sums", "known_error": "In our tests of r²SCAN, 11 of 136 crystals with a measured structure had an imaginary mode, and in 7 crystals whose lowest mode was at 20i to 73i cm⁻¹, VASP's lay within 9 cm⁻¹ of it."}, "notes": ["The remaining notes are on the crystal's structure and ground state.", "r²SCAN+rVV10 puts Cu's and Ag's filled d levels too high, so such a compound's gap is typically 0.6 to 1.1 eV too narrow, and can close."], "caution": "Some of these results are doubtful; see the notes after them.", "values": {"conductivity_W_per_m_K": null}, "structure": {"cell": {"a": 5.972, "c": 15.477}, "sites": [["Ag", "8b", 0, 0.2519, 0], ["Ag", "8b", 0, 0.2479, 0.4261], ["Se", "4a", 0, 0, 0.8753], ["S", "4a", 0, 0, 0.3009]], "relaxed_in": "r²SCAN+rVV10", "starting_structure": "a calculated one from the Alexandria database"}, "ground_state": {"method": "r²SCAN+rVV10", "program": "our DFT code", "energy_above_hull_meV_per_atom": 125, "magnetic_order": "none"}, "notes_on_the_results": {"notes": ["No conductivity was calculated, since the Boltzmann equation needs every phonon to be real.", "There are imaginary modes at 4 of the 4 wavevectors that were calculated. The lowest calculated mode is 41i cm⁻¹ at Γ. It has 71% of its kinetic energy on Ag and 27% on Se. So the crystal would distort at 0 K, unless zero-point motion prevents it. Heat can make such a structure stable, which harmonic phonons can't show.", "The remaining notes are on the crystal's structure and ground state.", "The crystal's relaxation moved far from the starting structure.", "Another structure of this formula, one from OQMD in space group P2, lies 88 meV per atom below the crystal."]}, "run_times": {"this_property": ["Our DFT code, r²SCAN+rVV10 single point (12 atoms, 256 k-points): 50 s on 4 vCPUs (Intel Xeon).", "Our DFT code, r²SCAN+rVV10 single point, 49 runs: from 21 s (12 atoms, 256 k-points) to 2.8 min (24 atoms, 128 k-points) on 16 vCPUs, summing to 66 min.", "Our DFT code, r²SCAN DFPT permittivity and Born charges with their ground state (12 atoms, 147 k-points, further k-points of its own for the field's response): 86 s on 16 vCPUs (Intel Xeon).", "phonopy, phonon spectrum and thermal properties from given force constants (12 atoms): 4 s on 4 vCPUs (AMD EPYC).", "phonopy, phonon density of states from given force constants (12 atoms): 3 s on 4 vCPUs (AMD EPYC).", "Together these used 18 vCPU-hours."]}}